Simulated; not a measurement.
{"formula": "La5Sb", "space_group": "Cmmm", "property": "magnetic ground state among collinear orders", "method": {"name": "r²SCAN", "program": "dft", "known_error": "On metals with no moment on V to Ni or in an f shell in our tests, it told rightly whether a magnet has a net moment or is an antiferromagnet in 4 of 7, gave moments to 7 of 18 that have no magnetic order, and made weak magnets' moments several times too large. Its competing phases and elements may have used any of our builds. Put on one zero, their energies agreed within 0.13 meV per atom in nine of ten, but about one magnetic run in fifty ended in another state."}, "notes": ["The moments are spins alone, and a site's is that within a sphere whose radius is about 0.4 of its atom's shortest bond.", "A label such as La1 counts that element's sites, in the structure's order.", "The values leave out spin–orbit coupling."], "caution": "Some of these results are doubtful; see the notes after them.", "structure": {"cell": {"a": 4.973, "b": 16.326, "c": 4.99}, "sites": [["La", "2a", 0, 0, 0], ["La", "4i", 0, 0.3454, 0], ["La", "4j", 0, 0.1575, 0.5], ["Sb", "2c", 0.5, 0, 0.5]], "relaxed_in": "r²SCAN", "starting_structure": "a calculated one from the Alexandria database"}, "values": {"magnetic_order": "ferromagnetic", "kind_of_order_is_decided_in_this_method": false, "net_moment_μB_per_formula_unit": 0.22, "magnetisation_T": 0.013, "site_moments_μB": {"La1": 0.11}, "spin_polarisation_at_fermi_level_percent": -9}, "ground_state": {"method": "r²SCAN", "program": "dft", "energy_above_hull_meV_per_atom": 112}, "notes_on_the_results": {"notes": ["The polarisation is averaged over about 0.1 eV, and is negative since it favours the minority spin.", "The magnetic order is undecided, since the lowest states are too close to rank with confidence. The values are for one of them. DFT often gives a metal weak moments that the real one lacks, so this one's may not be real.", "This is the lowest state found from seven collinear starts. With the full k-points, and relaxed only where that promised a gain, the best other state, which has no moments, lies 0.5 meV per magnetic atom higher. The atoms that count as magnetic here are 1/5 of the La.", "Its states at the Fermi level have no value with spin–orbit coupling, since the ground state and the further runs with it and without it don't all have the same net moment, which may or may not be the coupling's doing."]}}